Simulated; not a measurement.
{"formula": "RbTlSe", "space_group": "P3m1", "property": "band gap", "method": {"name": "HSE06, without phonons or spin–orbit coupling, but for the values that name the coupling", "program": "dft", "known_error": "In our tests on 56 compounds of Tl, Pb or Bi, HSE06 without spin–orbit coupling missed the measured gap by 0.5 eV on average, and was usually too wide."}, "notes": ["HSE06's band edges were sought on its k-mesh, at points where the ground state's bands lie at or near their edges, and where its own levels pointed to a narrower gap. So a place that symmetry doesn't fix is usually taken from those bands, and is only rough.", "The change that spin–orbit coupling makes to the gap is from HSE06 made self-consistent with it.", "In our tests on 16 gaps under 4 eV, HSE06 with the coupling was 0.2 eV narrower than measured on average, and it can be 1 eV narrower in an ionic crystal.", "Coordinates of k are in the reciprocal axes of the conventional cell."], "caution": "The crystal's structure or ground state is in some doubt; see the notes after the results.", "values": {"band_gap_eV": 1.98, "gap_type": "indirect", "valence_top_at": "near k = (0.07, 0.07, 0.5)", "conduction_bottom_at": "A", "least_direct_gap_eV": 2.12, "least_direct_gap_at": "A", "band_gap_with_spin_orbit_eV": 1.78, "least_direct_gap_with_spin_orbit_eV": 1.92}, "structure": {"cell": {"a": 4.494, "c": 6.201}, "sites": [["Rb", "1a", 0, 0, 0], ["Tl", "1b", "1/3", "2/3", 0.4363], ["Se", "1c", "2/3", "1/3", 0.6678]], "relaxed_in": "r²SCAN+rVV10", "starting_structure": "a calculated one, made by putting other elements into a structure from the Materials Project or the Crystallography Open Database and relaxing it with the learned potential PET-OMat"}, "ground_state": {"method": "r²SCAN+rVV10", "program": "dft", "energy_above_hull_meV_per_atom": 42, "band_gap_eV": 1.69, "band_gap_with_spin_orbit_eV": 1.5, "magnetic_order": "none"}, "notes_on_the_results": {"notes": ["At their nearest, the two edges' k-points lie 0.19 Å⁻¹ apart.", "The remaining notes are on the crystal's structure and ground state.", "The crystal's strongest bonds, judged by their lengths, formed layers before its relaxation, and now form a three-dimensional network.", "The crystal lies 42 meV per atom above another structure of this formula, one built by analogy in space group Pnma."]}, "run_times": {"this_property": ["HSE06 single point with band energies, 2 runs (3 atoms): 6 s (36 k-points, bands at 3 k-points) and 8 s (100 k-points, bands at 4 k-points) on 16 vCPUs (AMD EPYC).", "HSE06+SOC single point with band energies (3 atoms, 36 k-points, bands at 3 k-points): 97 s on 16 vCPUs (Intel Xeon).", "Together these used 30 vCPU-minutes."]}}